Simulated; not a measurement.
{"formula": "Ba2Pt2Ga", "space_group": "C2/c", "property": "orbital make-up of the electronic states", "method": {"name": "r²SCAN, with Löwdin's projections of the states", "program": "our DFT code", "known_error": "In our tests on 61 crystals, our DFT code and VASP agreed within 0.05 eV on a centre and 1 point on a share nine times in ten, but another choice of orbitals often changes a share by 10 to 60% of itself, and typically moves a centre by 0.1 eV, or by 0.3 for an early metal's d and 0.7 for a metal's p."}, "notes": ["Our DFT code projects the states on free atoms' orbitals, made orthogonal by Löwdin's method, and our own script averages over energy, so counts and shares are approximate.", "A shell's centre is the mean energy of the middle 80% of its filled states, over all its element's atoms, and its marks are the means around their 10% and 90% points. Its count includes its share of the bonds, so a formally empty shell has one too.", "Energies are from the Fermi level, and states are counted down to −12 eV, or −17 for Ba 5p, Ga 4s and Ga 4p. A shell may have gaps between its marks, so its centre is a mean and needn't be a level. Weight in a distant band can pull a mark far out, and the centre too.", "Densities of states are of both spins, and are converged to about 5%, except beside narrow peaks and in dips. Those at the Fermi level are averaged over about 0.1 eV, so beside a steep edge they take in its tail.", "The rest of the states lies in shells that aren't named, such as most elements' outer s, or in no orbital, as between the atoms. Most metals' empty p shells aren't projected on, so their neighbours' counts and shares take in part of that weight.", "The empty d shell of Ba is projected on for the shares, and not for the counts.", "The d shell of Ba is wide enough to take in part of the neighbours' states, so its weight at the Fermi level can be too high.", "These states are calculated without spin–orbit coupling, which would split Ba 5p and Pt 5d."], "values": {"filled_shells": {"Ba 5p": {"electrons_per_atom": 6.0, "centre_eV": -13.84, "lower_mark_eV": -14.4, "upper_mark_eV": -13.1}, "Pt 5d": {"electrons_per_atom": 9.2, "centre_eV": -3.08, "lower_mark_eV": -4.2, "upper_mark_eV": -2.0}, "Ga 4s": {"electrons_per_atom": 1.5, "centre_eV": -6.19, "lower_mark_eV": -7.6, "upper_mark_eV": -1.4}, "Ga 4p": {"electrons_per_atom": 2.6, "centre_eV": -2.5, "lower_mark_eV": -6.5, "upper_mark_eV": -0.3}}, "states_at_the_fermi_level_per_eV_per_atom": 0.21, "mean_states_per_eV_per_atom_in_ranges_from_the_fermi_level": {"−1.5 to 0 eV": 0.4, "−0.3 to 0 eV": 0.4, "0 to 0.3 eV": 0.29, "0 to 1.5 eV": 0.63}, "shares_at_the_fermi_level_percent": {"Ba 5d": 36, "Ga 4p": 30, "Pt 5d": 17, "Ga 4s": 2, "the rest": 15}, "states_at_the_fermi_level_per_eV_per_atom_of_its_element": {"Ba 5d": 0.19, "Pt 5d": 0.089, "Ga 4s": 0.02, "Ga 4p": 0.32}}, "structure": {"cell": {"a": 10.255, "b": 6.284, "c": 8.183, "beta": 101.9}, "sites": [["Ba", "8f", 0.1489, 0.132, 0.146], ["Pt", "8f", 0.1269, 0.3718, 0.5031], ["Ga", "4e", 0, 0.6086, 0.25]], "relaxed_in": "r²SCAN", "starting_structure": "a calculated one from the Alexandria database"}, "ground_state": {"method": "r²SCAN", "program": "our DFT code", "energy_above_hull_meV_per_atom": 65, "magnetic_order": "none"}, "notes_on_the_results": {"notes": ["Within 1.5 eV of the Fermi level the density of states, per eV and atom and averaged over about 0.1 eV, is highest (0.99) at +1.35 eV. Within 1.5 eV of the Fermi level it is lowest (0.19) at +0.05 eV."]}, "run_times": {"this_property": ["Our DFT code, r²SCAN single point with density of states, 2 runs (10 atoms, 245 k-points, 1,352-point k-mesh for the density of states): 50 to 54 s each on 16 vCPUs (AMD EPYC).", "Of these, the runs added for the analysis of the shells (methods run: r²SCAN) used 13 vCPU-minutes.", "Of these, the runs added for the analysis of the Fermi level (methods run: r²SCAN) used 14 vCPU-minutes.", "A calculation may also rest on runs that weren't added for it."]}}